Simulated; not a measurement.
{"formula": "La7PCl12", "space_group": "R-3", "property": "spin–orbit splittings at the band edges", "method": {"name": "r²SCAN with spin–orbit coupling", "program": "dft", "known_error": "In our tests on 11 semiconductors with no atom heavier than tellurium, r²SCAN's split-off energies were typically 5% under the measured ones (in Carrier and Wei, arXiv:cond-mat/0403409), while its gaps are usually too narrow, and its spin splittings have had only one test against measurement (Sakano et al., arXiv:1205.3005)."}, "notes": ["The bands, and so the gap, were made self-consistent with spin–orbit coupling, with no atom moved.", "The crystal has an inversion, which with time reversal keeps every level twofold, so no band's spins are split.", "Coordinates of k are in the reciprocal axes of the conventional cell."], "caution": "The crystal's structure or ground state is in some doubt; see the notes after the results.", "structure": {"cell": {"a": 14.693, "c": 10.049}, "sites": [["La", "3a", 0, 0, 0], ["La", "18f", 0.0443, 0.1721, 0.343], ["P", "3b", 0, 0, 0.5], ["Cl", "18f", 0.0227, 0.5852, 0.165], ["Cl", "18f", 0.0458, 0.1778, 0.8398]], "relaxed_in": "r²SCAN+rVV10", "starting_structure": "a calculated one from the Alexandria database"}, "values": {"r²SCAN_gap_without_the_coupling_eV": 0.14, "r²SCAN_gap_with_the_coupling_eV": 0.14, "valence_top_at": "zone-boundary point k = (0.5, 0, 0.5)", "conduction_bottom_at": "zone-boundary point k = (0.5, 0, 0.5)", "valence_spin_splitting_meV": 0, "valence_spin_splitting_coefficient_α_eV_Å": 0, "conduction_spin_splitting_meV": 0, "conduction_spin_splitting_coefficient_α_eV_Å": 0}, "ground_state": {"method": "r²SCAN+rVV10", "program": "dft", "energy_above_hull_meV_per_atom": 54, "magnetic_order": "none"}, "notes_on_the_results": {"notes": ["Without the coupling, neither edge is a threefold level that lies clear of the other bands, so no split-off energy is given.", "The remaining notes are on the crystal's structure and ground state.", "In r²SCAN+rVV10, a gap as narrow as this crystal's is often half the real one, or less."]}, "run_times": {"this_property": ["r²SCAN single point (20 atoms, 3×3×3 k-mesh): 22 s on 4 vCPUs (Intel Xeon).", "r²SCAN single point (20 atoms, 4×4×4 k-mesh): 17 s on 16 vCPUs (Intel Xeon).", "r²SCAN single point with band energies, 2 runs (20 atoms, 54 k-points): 17 s (bands at 9 k-points) and 31 s (bands at 40 k-points) on 16 vCPUs.", "r²SCAN+SOC single point with band energies (20 atoms, 3×3×3 k-mesh, with a search for the band edges over many further k-points): 43 s on 16 vCPUs (Intel Xeon).", "Together these used 30 vCPU-minutes."]}}